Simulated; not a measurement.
{"formula": "Ba2BiTaO6", "space_group": "R-3", "property": "quasiparticle band gap", "method": {"name": "G₀W₀ from r²SCAN, without phonons or spin–orbit coupling, but for the values that name the coupling", "program": "dft", "known_error": "In our tests on 47 oxides of early transition metals, G₀W₀ from r²SCAN was nearly always too wide: by 0.3 eV on average against ten band gaps, and by 1.2 against 37 edges of absorption. With Ti, V or Cr that is probably partly because our basis is incomplete."}, "notes": ["For the gap with spin–orbit coupling, each band edge is moved as the coupling moves it in r²SCAN.", "Excitons absorb light below this gap: by some tens of meV in a covalent semiconductor, by up to several tenths of an eV in an oxide, and by 1 to 4 eV where molecular ions or separate groups, such as NO₂⁻ or VO₄³⁻, hold them.", "The DFT code gives the quasiparticle levels, and our own scripts extrapolate them in plane waves and k-points and interpolate them onto a denser mesh of k-points.", "Coordinates of k are in the reciprocal axes of the conventional cell."], "caution": "Some of these results are doubtful; see the notes after them.", "structure": {"cell": {"a": 6.094, "c": 14.717}, "sites": [["Ba", "6c", 0, 0, 0.2511], ["Bi", "3a", 0, 0, 0], ["Ta", "3b", 0, 0, 0.5], ["O", "18f", 0.03, 0.4618, 0.2445]], "relaxed_in": "r²SCAN", "starting_structure": "a calculated one from the Materials Project"}, "values": {"band_gap_eV": 3.98, "gap_type": "indirect, but nearly direct", "valence_top_at": "zone-boundary point k = (0, 0, 1.5)", "conduction_bottom_at": "zone-boundary point k = (0.5, 0, 0.5)", "least_direct_gap_eV": 4.02, "least_direct_gap_at": "zone-boundary point k = (0.5, 0, 0.5)", "numerical_error_eV": 0.14, "quasiparticle_weight_at_valence_top": 0.78, "quasiparticle_weight_at_conduction_bottom": 0.81, "gap_between_the_same_states_in_r²SCAN_eV": 2.91, "gap_between_the_same_states_with_bare_exchange_eV": 10.3, "band_gap_with_spin_orbit_eV": 3.39, "least_direct_gap_with_spin_orbit_eV": 3.44}, "measured": ["Measured on Ba2TaBiO6 (R-3): band gap 3.2 eV (film, 40 nm, optical absorption)."], "ground_state": {"method": "r²SCAN", "program": "dft", "energy_above_hull_meV_per_atom": 10, "band_gap_eV": 2.91, "band_gap_with_spin_orbit_eV": 2.32, "magnetic_order": "none"}, "notes_on_the_results": {"notes": ["Other k-points, in another valley or along a flat band, lie so near an edge in energy that whether the gap is direct is too close to tell. Taken at face value, the valence band is 0.04 eV lower at the zone-boundary point k = (0.5, 0, 0.5) than at the zone-boundary point k = (0, 0, 1.5).", "On 50 k-points, with the screening and the empty bands cut off at 100 eV, G₀W₀'s gap is an unconverged 3.60 eV. Extrapolating the mesh, from 16 and 50 points, changes that by +0.02 eV. Extrapolating the basis, by runs with harder PAW files and cutoffs of up to 260 eV on a coarser mesh, and by a remainder that is fitted to higher cutoffs in small cells, changes it by +0.36 eV. An edge lies between the mesh's points, where the correction is interpolated. The numerical error is about ±0.14 eV, mostly from carrying the basis's effect from the coarser mesh to the edge states."]}, "run_times": {"this_property": ["G₀W₀@r²SCAN quasiparticle energies with their ground state, 5 runs (10 atoms): from 8 s (4 k-points, 400 bands, 100 eV screening cutoff) to 31 s (4 k-points, 1,555 bands, 260 eV screening cutoff) on 4 vCPUs (AMD EPYC), summing to 75 s.", "G₀W₀@r²SCAN quasiparticle energies with their ground state (10 atoms, 50 k-points, 400 bands, 100 eV screening cutoff): 16 s on 16 vCPUs (AMD EPYC).", "r²SCAN single point with band energies (10 atoms, 4×4×4 k-mesh, bands at 10 k-points): 8 s on 4 vCPUs (AMD EPYC).", "r²SCAN+SOC single point with band energies (10 atoms, 4×4×4 k-mesh, with a search for the band edges over many further k-points): 8 s on 16 vCPUs (AMD EPYC).", "Together these used 12 vCPU-minutes."]}}